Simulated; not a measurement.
{"formula": "AgMg2GaS4", "space_group": "I-42m", "property": "Seebeck coefficient against doping and temperature", "of": {"carriers": "electrons"}, "method": {"name": "Boltzmann equation at a constant relaxation time, on HSE06's bands with spin–orbit coupling, as our own script fitted them to its levels and r²SCAN's", "program": "The DFT code and BoltzTraP2 26.3.1"}, "notes": ["BoltzTraP2 interpolated the bands from 157 k-points that symmetry leaves distinct, and misses further points near the edges by about 1 meV.", "Each mass is that of one parabolic band with as many electrons and the same conductivity or Seebeck coefficient.", "The values without an axis are for grains of all orientations side by side.", "While one sign of carrier conducts, the coefficient depends on how the relaxation time changes with energy, and not on its length. The second set of values has scattering in proportion to the density of states, which in doped crystals missed measurements by more, nearly always falling short, and sometimes had the wrong sign.", "The highest power factor is sought among the dopings of 10¹⁷ to 10²¹ per cm³ that give the coefficient the carriers' own sign, and leave the Fermi level within 0.5 eV of the gap.", "Doping only moves the Fermi level in the static crystal's bands, which is crude at 10²¹ per cm³. Phonon drag and polarons are left out, and whether the crystal can be so doped or so heated isn't calculated.", "The remaining notes are on the crystal's structure and ground state.", "r²SCAN puts Cu's and Ag's filled d levels too high, so such a compound's gap is typically 0.6 to 1.1 eV too narrow, and can close."], "caution": "Some of these results are doubtful; see the notes after them.", "values": {"net_doping_per_cm3": [1e+18, 1e+19, 1e+20, 1e+21], "seebeck_coefficient_microvolt_per_K": {"300 K": [-312, -134, -36, null], "600 K": [-402, -212, -70, null], "900 K": [-456, -262, -101, null]}, "seebeck_coefficient_with_scattering_by_density_of_states_microvolt_per_K": {"300 K": [-262, -97, -17, null], "600 K": [-350, -164, -36, null], "900 K": [-402, -210, -57, null]}, "seebeck_coefficient_by_axis_microvolt_per_K": {"a": {"300 K": [-311, -134, -36, null], "600 K": [-402, -212, -70, null], "900 K": [-456, -262, -101, null]}, "c": {"300 K": [-312, -135, -36, null], "600 K": [-402, -212, -70, null], "900 K": [-457, -263, -102, null]}}, "conductivity_over_relaxation_time_1e18_per_ohm_m_s": {"300 K": [0.11, 1.1, 9.5, null], "600 K": [0.11, 1.1, 9.3, null], "900 K": [0.1, 1.0, 9.1, null]}, "conductivity_over_relaxation_time_by_axis_1e18_per_ohm_m_s": {"a": {"300 K": [0.12, 1.1, 9.6, null], "600 K": [0.11, 1.1, 9.5, null], "900 K": [0.1, 1.0, 9.2, null]}, "c": {"300 K": [0.11, 1.1, 9.3, null], "600 K": [0.1, 1.0, 9.1, null], "900 K": [0.1, 0.99, 8.8, null]}}, "fermi_level_above_the_conduction_band_bottom_eV": {"300 K": [-0.02, 0.06, 0.29, null], "600 K": [-0.11, 0.03, 0.29, null], "900 K": [-0.22, -0.02, 0.27, null]}, "conductivity_mass_in_electron_masses": {"300 K": [0.25, 0.25, 0.3, null], "600 K": [0.26, 0.27, 0.3, null], "900 K": [0.27, 0.28, 0.31, null]}, "seebeck_mass_in_electron_masses": {"300 K": [0.24, 0.24, 0.26, null], "600 K": [0.24, 0.25, 0.26, null], "900 K": [0.25, 0.25, 0.26, null]}, "highest_power_factor_over_relaxation_time_1e10_W_per_m_K2_s": {"300 K": 2.0, "600 K": 5.5, "900 K": 9.7}, "doping_at_that_power_factor_per_cm3": {"300 K": 1e+19, "600 K": 3e+19, "900 K": 5e+19}, "seebeck_coefficient_at_that_power_factor_microvolt_per_K": {"300 K": -129, "600 K": -135, "900 K": -137}, "gap_of_these_bands_eV": 3.26}, "structure": {"cell": {"a": 5.737, "c": 10.749}, "sites": [["Ag", "2a", 0, 0, 0], ["Mg", "4d", 0, 0.5, 0.25], ["Ga", "2b", 0, 0, 0.5], ["S", "8i", 0.2285, 0.2285, 0.3763]], "relaxed_in": "r²SCAN", "starting_structure": "a calculated one from the Alexandria database"}, "ground_state": {"method": "r²SCAN", "program": "dft", "energy_above_hull_meV_per_atom": 12, "magnetic_order": "none"}, "notes_on_the_results": {"notes": ["The bands are r²SCAN's, corrected by a fit to HSE06's own levels at 52 k-points. Near the edges the fit misses a point that is left out of it by about 2 meV, on average.", "The bands have a gap of 3.26 eV, against a gap of 2.61 eV in r²SCAN with spin–orbit coupling.", "Within 0.3 eV of their bottom, the conduction bands have minima at Γ (one valley).", "A null Seebeck coefficient at one doping is where the Fermi level would lie over 0.5 eV beyond the gap, which wasn't calculated."], "on_the_method": {"known_error": "In our only tests with gaps over 1 eV in r²SCAN, on three oxides and TiCoSb, whose gaps reach 2.2 eV, it fell short of all 14 measured coefficients, typically by a third."}}, "run_times": {"this_property": ["r²SCAN+SOC single point with band energies, 4 runs (8 atoms, 75 k-points): from 10 s (bands at 19 k-points) to 28 s (bands at 130 k-points) on 16 vCPUs (AMD EPYC), summing to 62 s.", "r²SCAN+SOC single point with band energies, 2 runs (8 atoms, 75 k-points): 16 s (bands at 6 k-points) and 18 s (bands at 8 k-points) on 4 vCPUs (AMD EPYC).", "Gaussian-process model of a hybrid's correction to the bands, 3 runs: 1 to 2 s each on 4 vCPUs (AMD EPYC), summing to 5 s.", "HSE06+SOC single point with band energies, 2 runs (8 atoms, 3×3×3 k-mesh, light settings): 2.9 min (bands at 26 k-points) and 3.4 min (bands at 20 k-points) on 16 vCPUs (AMD EPYC).", "BoltzTraP2, band interpolation and Boltzmann transport (8 atoms, 12 bands, 157 irreducible k-points): 5 s on 4 vCPUs (AMD EPYC).", "BoltzTraP2, band interpolation and search for valleys (8 atoms, 12 bands, 157 irreducible k-points): 3 s on 4 vCPUs (AMD EPYC).", "Together these used 2.0 vCPU-hours."]}}